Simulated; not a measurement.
{"formula": "Pd2Zn", "space_group": "Pnma", "property": "orbital make-up of the electronic states", "method": {"name": "r²SCAN, with Löwdin's projections of the states", "program": "our DFT code", "known_error": "In our tests on 61 crystals, our DFT code and VASP agreed within 0.05 eV on a centre and 1 point on a share nine times in ten, but another choice of orbitals often changes a share by 10 to 60% of itself, and typically moves a centre by 0.1 eV, or by 0.3 for an early metal's d and 0.7 for a metal's p."}, "notes": ["Our DFT code projects the states on free atoms' orbitals, made orthogonal by Löwdin's method, and our own script averages over energy, so counts and shares are approximate.", "A shell's centre is the mean energy of the middle 80% of its filled states, over all its element's atoms, and its marks are the means around their 10% and 90% points. Its count includes its share of the bonds, so a formally empty shell has one too.", "In our tests against measurement (in arXiv:1505.05245 and arXiv:2007.11150), r²SCAN put the d states of Zn and Cd 1.6 to 3.2 eV too high.", "Energies are from the Fermi level, and states are counted down to −12 eV, or −17 for Zn 3d. A shell may have gaps between its marks, so its centre is a mean and needn't be a level. Weight in a distant band can pull a mark far out, and the centre too.", "Densities of states are of both spins, and are converged to about 5%, except beside narrow peaks and in dips. Those at the Fermi level are averaged over about 0.1 eV, so beside a steep edge they take in its tail."], "caution": "Some of these results are doubtful; see the notes after them.", "structure": {"cell": {"a": 5.349, "b": 4.151, "c": 7.742}, "sites": [["Pd", "4c", 0.0403, 0.25, 0.2233], ["Pd", "4c", 0.1717, 0.25, 0.5692], ["Zn", "4c", 0.1849, 0.25, 0.9006]], "relaxed_in": "r²SCAN", "starting_structure": "a calculated one from the Materials Project"}, "values": {"filled_shells": {"Pd 4d": {"electrons_per_atom": 9.5, "centre_eV": -2.65, "lower_mark_eV": -4.7, "upper_mark_eV": -1.0}, "Zn 3d": {"electrons_per_atom": 10.0, "centre_eV": -7.05, "lower_mark_eV": -7.2, "upper_mark_eV": -6.2}}, "states_at_the_fermi_level_per_eV_per_atom": 0.23, "mean_states_per_eV_per_atom_in_ranges_from_the_fermi_level": {"−1.5 to 0 eV": 1.05, "−0.3 to 0 eV": 0.22, "0 to 0.3 eV": 0.23, "0 to 1.5 eV": 0.29}, "shares_at_the_fermi_level_percent": {"Pd 4d": 51, "Zn 3d": 1, "the rest": 48}, "states_at_the_fermi_level_per_eV_per_atom_of_its_element": {"Pd 4d": 0.17, "Zn 3d": 0.006}}, "ground_state": {"method": "r²SCAN", "program": "our DFT code", "energy_above_hull_meV_per_atom": 0, "magnetic_order": "none"}, "notes_on_the_results": {"notes": ["Within 1.5 eV of the Fermi level the density of states, per eV and atom and averaged over about 0.1 eV, is highest (1.88) at −1.10 eV. Within 1.5 eV of the Fermi level it is lowest (0.22) at −0.10 eV.", "The rest of the states lies in shells that aren't named, such as most elements' outer s, or in no orbital, as between the atoms. At the Fermi level it is so large that the named shells are a poor description. Most metals' empty p shells aren't projected on, so their neighbours' counts and shares take in part of that weight.", "The remaining notes are on the crystal's structure and ground state.", "Learned potentials relaxed some other structures of this formula and put them higher, and DFT didn't calculate them, so one may still be lower."]}, "run_times": {"this_property": ["Our DFT code, r²SCAN single point with density of states (12 atoms, 315 k-points, 1,728-point k-mesh for the density of states): 24 s on 16 vCPUs (AMD EPYC)."]}}